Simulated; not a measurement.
{"formula": "RhAs2", "space_group": "P2_1/c", "property": "quasiparticle band gap", "method": {"name": "G₀W₀ from r²SCAN with our DFT code's correction for the incomplete basis, without phonons or spin–orbit coupling, but for the values that name the coupling", "program": "Our DFT code, with the basis correction from", "known_error": "In our tests on 13 compounds of Ru, Pd, Os, Ir or Pt, G₀W₀ from r²SCAN with the basis correction and the self-energy's diagonal alone missed 8 measured band gaps by 0.1 eV on average (by 13% in the median) and by 0.3 at worst, and was too wide in 5 and too narrow in 3. It lay from 0.12 eV below to 0.54 eV above the 5 measured optical gaps, which excitons can lower, and differed from them by 10% in the median. Spin–orbit coupling was included in those tests. No compound of Rh was in those tests."}, "notes": ["For the gap with spin–orbit coupling, each band edge is moved as the coupling moves it in r²SCAN.", "Coordinates of k are in the reciprocal axes of the conventional cell."], "values": {"band_gap_eV": 0.56, "gap_type": "indirect", "valence_top_at": "zone-boundary point k = (0.5, 0, 0)", "conduction_bottom_at": "zone-boundary point k = (0.5, 0.5, −0.5)", "least_direct_gap_eV": 0.67, "least_direct_gap_at": "zone-boundary point k = (0.5, 0, 0)", "numerical_error_eV": 0.25, "quasiparticle_weight_at_valence_top": 0.77, "quasiparticle_weight_at_conduction_bottom": 0.76, "gap_between_the_same_states_in_r²SCAN_eV": 0.43, "gap_between_the_same_states_with_bare_exchange_eV": 4.3, "band_gap_with_spin_orbit_eV": 0.52, "least_direct_gap_with_spin_orbit_eV": 0.67}, "measured": ["Measured: optical gap 1.15 eV (300 K, direct).", "Measured: optical gap 1.15 eV (powder, 298 K, diffuse reflectance)."], "structure": {"cell": {"a": 6.092, "b": 6.106, "c": 6.178, "beta": 114.17}, "sites": [["Rh", "4e", 0.2278, 0.0009, 0.2114], ["As", "4e", 0.1614, 0.1291, 0.8182], ["As", "4e", 0.3434, 0.6274, 0.1311]], "relaxed_in": "r²SCAN", "starting_structure": "a calculated one from the Materials Project"}, "ground_state": {"method": "r²SCAN", "program": "our DFT code", "energy_above_hull_meV_per_atom": 0, "band_gap_eV": 0.43, "magnetic_order": "none"}, "notes_on_the_results": {"notes": ["On 32 k-points, with the screening and the empty bands cut off at 100 eV, G₀W₀'s gap is an unconverged 0.88 eV between the final edge states. Extrapolating the mesh, from 12 and 32 points, changes that by −0.02 eV. Our DFT code's own correction for the incomplete basis, taken from two further runs on that finer mesh, one without it and one with it and with the program's own choice of bands and screening cutoff, changes it by −0.29 eV. The numerical error is about ±0.25 eV, mostly from the basis. The basis's share of that error isn't measured for this crystal, but is taken as 40% of the correction, and at least 0.25 eV.", "The compact d levels of Rh converge very slowly with the basis in GW, so where they form a band edge, the gap rests on our DFT code's correction for that basis, and may be off by a few tenths of an eV. Its accuracy isn't established for Rh, where the error may be larger.", "As is usual, this G₀W₀ takes only the self-energy's diagonal, and linearises the quasiparticle equation. The weights Z are from the runs without the basis correction.", "Our DFT code gives the quasiparticle levels and their correction for the basis, and our own scripts extrapolate them in k-points and interpolate them onto a denser mesh of k-points.", "The remaining notes are on the crystal's structure and ground state.", "An estimate puts this formula's other structure higher. It rests on a stored DFT result in ABINIT's r²SCAN, shifted by a fit to the scale of our DFT code's r²SCAN. Only the shift depends on a structure that a learned potential relaxed."]}, "run_times": {"this_property": ["Our DFT code, G₀W₀@r²SCAN quasiparticle energies with their ground state (12 atoms, 12 k-points, 570 bands, 100 eV screening cutoff): 14 s on 4 vCPUs (AMD EPYC).", "Our DFT code, G₀W₀@r²SCAN quasiparticle energies with their ground state (12 atoms, 32 k-points, 570 bands, 100 eV screening cutoff): 24 s on 16 vCPUs (AMD EPYC).", "Our DFT code, r²SCAN single point with band energies (12 atoms, 5×5×5 k-mesh, bands at 10 k-points): 13 s on 4 vCPUs (Intel Xeon 6975P-C).", "Our DFT code, G₀W₀@r²SCAN quasiparticle energies without the basis correction, with their ground state (12 atoms, 32 k-points, 570 bands, 100 eV screening cutoff): 67 s on 4 vCPUs (Intel Xeon).", "Our DFT code, G₀W₀@r²SCAN quasiparticle energies with the basis correction, with their ground state (12 atoms, 32 k-points, 398 bands, 101 eV screening cutoff): 63 s on 4 vCPUs (Intel Xeon).", "Our DFT code, r²SCAN+SOC single point with band energies (12 atoms, 72 k-points, with a search for the band edges over many further k-points): 21 s on 16 vCPUs (AMD EPYC).", "Together these used 22 vCPU-minutes."]}}